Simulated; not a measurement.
{"formula": "C14H13AuCl2N4O2", "space_group": "P-1", "property": "relaxed structure and formation energy", "method": {"name": "r²SCAN+rVV10", "program": "dft", "known_error": "On molecular and organic crystals with hydrogen in our tests, none with a Hubbard U, it put 14 formation energies 0.1 eV per atom below their measured enthalpies, and made volumes 5% too small, on average. Its competing phases and elements may have used any of our builds. Put on one zero, their energies agreed within 0.13 meV per atom in nine of ten, but about one magnetic run in fifty ended in another state."}, "notes": ["The values with spin–orbit coupling rest on a further run, with no atom moved. All the others leave it out.", "The hull is built from a list of measured and predicted phases of these elements, in the same method. Most of those were relaxed by a learned potential and then loosely by DFT, which in a few left the potential's cell as it was.", "In our tests the cohesive energies of 22 transition metals missed by 0.4 eV per atom on average, and a compound carries its elements' errors in proportion.", "The formation energy leaves out zero-point energy, which matters with so much hydrogen, and in our tests those of compounds rich in N–H bonds lay 0.06 to 0.19 eV per atom below their measured enthalpies.", "The cohesive energy is relative to free atoms, and not to free molecules.", "An organic compound can lie far above the hull and still keep, since its bonds change only over high barriers.", "The groups are judged by their atoms' distances, and leave out bonds to metals.", "A label such as C1 counts that element's sites, in the structure's order.", "The formation energy is relative to fcc Au, graphite, O₂ molecules, N₂ molecules, H₂ molecules and Cl₂ molecules.", "Our list of phases has no other structure of this formula, so none was compared."], "caution": "Some of these results are doubtful; see the notes after them.", "values": {"formation_energy_eV_per_atom": -0.173, "energy_above_hull_meV_per_atom": 269, "cohesive_energy_eV_per_atom": 4.88, "band_gap_eV": 1.89, "gap_is_direct": false, "least_direct_gap_eV": 1.92, "density_g_per_cm3": 2.42, "volume_Å3_per_atom": 10.24, "magnetic_order": "none", "formation_energy_with_spin_orbit_eV_per_atom": -0.175, "band_gap_with_spin_orbit_eV": 1.92, "least_direct_gap_with_spin_orbit_eV": 1.96, "covalent_groups_of_non_metals_per_formula_unit": {"C14H13N4O2": 1}, "dimensions_of_bonding": 0, "is_polar": false, "nearest_neighbours_Å": {"N–H": 1.01, "C–H": 1.08, "C–O": 1.23, "C–N": 1.33, "Au–N": 2.01, "Au–Cl": 2.29}, "neighbours": {"Au": "2 N at 2.01 and 2.03 Å (81° apart) and 2 Cl at 2.29 and 2.30 Å [AuN₂Cl₂ square, angles 81 to 96°]", "C1, C5, C6, C10, C13 and C14": "1 H at 1.08 to 1.09 Å and 2 C at 1.38 to 1.39 Å (C–C–C 118 to 120°)", "C2 and C12": "1 O at 1.23 Å, 1 N at 1.35 Å and 1 C at 1.49 to 1.50 Å", "C3 and C11": "1 N at 1.34 to 1.35 Å and 2 C at 1.38 to 1.50 Å", "C4 and C9": "2 H at 1.09 Å (109° apart), 1 N at 1.44 to 1.45 Å and 1 C at 1.53 Å (N–C–C 110 to 112°)", "C7 and C8": "1 H at 1.08 to 1.09 Å, 1 N at 1.33 to 1.34 Å and 1 C at 1.39 Å (N–C–C 120 to 123°)", "O1 and O2": "1 C at 1.23 Å", "N1 and N2": "2 C at 1.34 to 1.45 Å (122° apart) and 1 Au at 2.01 to 2.03 Å", "N3": "2 C at 1.33 and 1.34 Å (118° apart)", "N4": "1 H at 1.01 Å and 2 C at 1.35 and 1.44 Å (C–N–C 123°)", "H1, H2, H3, H4, H5, H7, H8, H9, H10, H11, H12 and H13": "1 C at 1.08 to 1.09 Å", "H6": "1 N at 1.01 Å, facing 1 O at 2.14 Å (N–H···O 129°)", "Cl1 and Cl2": "1 Au at 2.29 to 2.30 Å"}, "shortest_distances_of_other_pairs_Å": {"Au–Au": 3.64}, "lowest_mixture_of_other_formulas": [{"formula": "C", "share_of_atoms": 0.365}, {"formula": "NH4Cl", "space_group": "P-43m", "share_of_atoms": 0.333, "formation_energy_eV_per_atom": -0.706, "structure_is_from": "the Materials Project"}, {"formula": "NH4CH2O2N", "space_group": "Ibam", "share_of_atoms": 0.191, "formation_energy_eV_per_atom": -0.731, "structure_is_from": "the Materials Project"}, {"formula": "NH4HCO3", "space_group": "Pccn", "share_of_atoms": 0.069, "formation_energy_eV_per_atom": -0.965, "structure_is_from": "the Materials Project"}, {"formula": "Au", "share_of_atoms": 0.028}, {"formula": "N2", "space_group": "P4_2/mnm", "share_of_atoms": 0.014, "formation_energy_eV_per_atom": -0.047, "structure_is_from": "the Materials Project"}], "energy_above_that_mixture_meV_per_atom": 269}, "structure": {"cell": {"a": 7.151, "b": 10.039, "c": 10.644, "alpha": 87.58, "beta": 82.46, "gamma": 76.61}, "sites": [["Au", "2i", 0.2169, 0.0322, 0.0539], ["C", "2i", 0.018, 0.4035, 0.243], ["C", "2i", 0.0223, 0.1536, 0.2877], ["C", "2i", 0.0727, 0.2683, 0.2063], ["C", "2i", 0.0875, 0.9043, 0.3063], ["C", "2i", 0.091, 0.5005, 0.1667], ["C", "2i", 0.2173, 0.4593, 0.0579], ["C", "2i", 0.2323, 0.3313, 0.5351], ["C", "2i", 0.2608, 0.3231, 0.0227], ["C", "2i", 0.2893, 0.8305, 0.3362], ["C", "2i", 0.3338, 0.2054, 0.4856], ["C", "2i", 0.3894, 0.4478, 0.383], ["C", "2i", 0.412, 0.5824, 0.3235], ["C", "2i", 0.4708, 0.2036, 0.3802], ["C", "2i", 0.5007, 0.6728, 0.6726], ["O", "2i", 0.0706, 0.8257, 0.6063], ["O", "2i", 0.4733, 0.4134, 0.773], ["N", "2i", 0.0974, 0.0294, 0.2357], ["N", "2i", 0.1867, 0.2322, 0.0963], ["N", "2i", 0.2585, 0.4505, 0.4857], ["N", "2i", 0.2946, 0.6929, 0.382], ["H", "2i", 0.01, 0.0689, 0.6062], ["H", "2i", 0.0768, 0.571, 0.6688], ["H", "2i", 0.0287, 0.8386, 0.2505], ["H", "2i", 0.0519, 0.6077, 0.1921], ["H", "2i", 0.1247, 0.3359, 0.6178], ["H", "2i", 0.2149, 0.6784, 0.4654], ["H", "2i", 0.2814, 0.5303, -0.003], ["H", "2i", 0.334, 0.8894, 0.4064], ["H", "2i", 0.3521, 0.288, 0.9358], ["H", "2i", 0.3053, 0.1116, 0.5296], ["H", "2i", 0.3929, 0.8233, 0.2509], ["H", "2i", 0.3974, 0.6681, 0.7557], ["H", "2i", 0.4456, 0.8918, 0.6614], ["Cl", "2i", 0.2366, 0.8059, 0.0164], ["Cl", "2i", 0.3344, 0.059, 0.8445]], "relaxed_in": "r²SCAN+rVV10", "before_relaxation": {"source": "a measured one from the Crystallography Open Database", "space_group": "P-1", "cell": {"a": 7.477, "b": 10.21, "c": 11.023, "alpha": 85.44, "beta": 79.31, "gamma": 72.38}, "sites": [["Au", "2i", 0.2163, 0.0396, 0.0493], ["C", "2i", 0.0336, 0.4038, 0.2416], ["C", "2i", 0.0356, 0.1575, 0.2843], ["C", "2i", 0.0825, 0.2724, 0.2036], ["C", "2i", 0.0868, 0.9081, 0.2997], ["C", "2i", 0.1005, 0.501, 0.1663], ["C", "2i", 0.2173, 0.4603, 0.0544], ["C", "2i", 0.2487, 0.3276, 0.5338], ["C", "2i", 0.2557, 0.3281, 0.0175], ["C", "2i", 0.276, 0.8332, 0.3384], ["C", "2i", 0.3525, 0.2035, 0.4828], ["C", "2i", 0.3923, 0.4463, 0.3836], ["C", "2i", 0.4047, 0.5828, 0.3256], ["C", "2i", 0.4846, 0.201, 0.3787], ["C", "2i", 0.4933, 0.6728, 0.6723], ["O", "2i", 0.0446, 0.8237, 0.6098], ["O", "2i", 0.4838, 0.413, 0.7706], ["N", "2i", 0.0993, 0.0351, 0.2294], ["N", "2i", 0.1874, 0.2364, 0.091], ["N", "2i", 0.2651, 0.4476, 0.4864], ["N", "2i", 0.2853, 0.6945, 0.3838], ["H", "2i", 0.0113, 0.0692, 0.6277], ["H", "2i", 0.0441, 0.5713, 0.6826], ["H", "2i", 0.0525, 0.8492, 0.2489], ["H", "2i", 0.0674, 0.5916, 0.1908], ["H", "2i", 0.1616, 0.3276, 0.6059], ["H", "2i", 0.208, 0.686, 0.442], ["H", "2i", 0.2693, 0.5221, 0.0047], ["H", "2i", 0.2965, 0.8841, 0.4026], ["H", "2i", 0.3297, 0.3015, 0.9408], ["H", "2i", 0.3331, 0.1223, 0.5186], ["H", "2i", 0.3772, 0.8296, 0.2684], ["H", "2i", 0.4031, 0.6702, 0.7423], ["H", "2i", 0.4422, 0.8817, 0.6576], ["Cl", "2i", 0.2378, 0.8177, 0.0129], ["Cl", "2i", 0.3368, 0.0665, 0.8453]]}}, "measured": ["Measured at an unlisted temperature: a = 7.477 Å, b = 10.210 Å, c = 11.023 Å, α = 85.44°, β = 79.31° and γ = 72.38° (Inorganic Chemistry, 2013; COD 4335440). The relaxed volume is 6.5% smaller. In the measured cell, the relaxed fractional coordinates put every atom but H within 0.20 Å of its measured place, and every H within 0.32 Å. A measured place of H is often rough, above all where it was found with X-rays, which hardly see H and put it too near the atom that it is bonded to."], "notes_on_the_results": {"notes": ["DFT reaches this structure both by itself and after a learned potential has taken the relaxation's first steps. No distortion of lower symmetry was looked for, except any that an order of spins or orbitals brings, so the crystal may be unstable against one.", "Its volume ends 6% smaller than in the measured structure from which it began. The calculation leaves out thermal and zero-point expansion.", "The strongest bonds, judged by their lengths, form separate AuC₁₄O₂N₄H₁₃Cl₂ groups, and the shortest contact between those is O–H at 2.14 Å. Between atoms other than H it is O–N at 2.88 Å.", "No moments survive from a start with parallel spins.", "The band gap is indirect, from the zone-boundary point k = (0.5, 0, 0) to the zone-boundary point k = (0, 0, 0.5). The least direct gap lies at the zone-boundary point k = (0.5, 0, 0). Here k is in the reciprocal axes of the conventional cell.", "In our tests on crystals of molecules, so narrow a gap in r²SCAN+rVV10 was typically 25 to 40% narrower than HSE06's."]}, "run_times": {"relaxation_and_ground_state": ["The learned potential PET-MAD, first guess at the structure, which DFT may not use (72 atoms): 65 s on 4 vCPUs (AMD EPYC).", "r²SCAN+rVV10 single point, 3 runs (72 atoms, 12 k-points): from 14 s to 32 s (spin-polarised) on 16 vCPUs (Intel Xeon), summing to 71 s.", "r²SCAN+rVV10 relaxation, 5 runs (72 atoms): from 22 s (18 k-points, 2 steps) to 1.9 min (12 k-points, 21 steps) on 16 vCPUs, summing to 4.8 min.", "r²SCAN+rVV10 single point with band energies, 2 runs (72 atoms, 18 k-points): 38 s (bands at 30 k-points) and 57 s (bands at 61 k-points) on 16 vCPUs (Intel Xeon).", "r²SCAN+rVV10+SOC single point with band energies (72 atoms, 12 k-points, bands at 11 k-points): 26 s on 16 vCPUs (AMD EPYC).", "Together these used 2.2 vCPU-hours."]}}